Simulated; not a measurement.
{"formula": "SiB6", "space_group": "Pm-3m", "property": "formation and cohesive energy", "units": {"formation energy": "eV per atom", "cohesive energy": "eV per atom"}, "notes": ["These energies are for 0 K, without zero-point motion, and without spin–orbit coupling unless their method names it.", "The starting structure is a calculated one from the Materials Project, with 7 atoms in the primitive cell.", "A method without structure_from relaxed the crystal itself. Its time sums all of its runs on this crystal, with any search of magnetic orders. A method with structure_from starts from that ground state, whose runs its time leaves out, and so does one with relaxed_again_from, which then relaxes the crystal by its own method. Runs on elements and free atoms, which many crystals share, are mostly left out too. Machines differ, so like runs' times can differ severalfold. K-points are counted before symmetry."], "caution": "Some of these results are doubtful; see the notes after them.", "calculated": {"the local density approximation": [{"method": "LDA", "program": "our DFT code", "notes": ["Its PAW files were made for PBE, and in tests two programs' LDA formation energies typically differed by 0.01 eV per atom, and by 0.02 in oxides."], "values": {"formation energy": 0.48}, "vCPU_hours": 0.061, "longest_run": "Our DFT code, LDA relaxation (7 atoms, 256 k-points, 7 steps): 7 s on 4 vCPUs (Intel Xeon)"}], "GGAs": [{"method": "AM05", "program": "VASP 6.6.1", "values": {"formation energy": 0.489}}, {"method": "BLYP", "program": "our DFT code", "values": {"formation energy": 0.399}, "vCPU_hours": 0.084, "longest_run": "Our DFT code, BLYP single point with band energies (7 atoms, 686 k-points, bands at 339 k-points): 10 s on 4 vCPUs (Intel Xeon)"}, {"method": "PBE", "program": "our DFT code", "values": {"formation energy": 0.455}, "vCPU_hours": 0.07, "longest_run": "Our DFT code, PBE single point with band energies (7 atoms, 686 k-points, bands at 119 k-points): 7 s on 4 vCPUs (Intel Xeon)"}, {"method": "PBEsol", "program": "our DFT code", "values": {"formation energy": 0.473}, "vCPU_hours": 0.071, "longest_run": "Our DFT code, PBEsol relaxation (7 atoms, 9×9×9 k-mesh, 5 steps): 7 s on 4 vCPUs (Intel Xeon)"}, {"method": "revPBE", "program": "our DFT code", "values": {"formation energy": 0.452}, "vCPU_hours": 0.079, "longest_run": "Our DFT code, revPBE single point with band energies (7 atoms, 686 k-points, bands at 345 k-points): 10 s on 4 vCPUs (Intel Xeon)"}, {"method": "RPBE", "program": "our DFT code", "values": {"formation energy": 0.451}, "vCPU_hours": 0.083, "longest_run": "Our DFT code, RPBE single point with band energies (7 atoms, 686 k-points, bands at 345 k-points): 10 s on 4 vCPUs (Intel Xeon)"}], "GGAs with dispersion forces": [{"method": "BEEF-vdW", "program": "VASP 6.6.1", "values": {"formation energy": 0.463}}, {"method": "optB86b-vdW", "program": "VASP 6.6.1", "values": {"formation energy": 0.448}}, {"method": "optB88-vdW", "program": "VASP 6.6.1", "values": {"formation energy": 0.426}}, {"method": "PBE+D3", "program": "our DFT code", "caution": "Some of these results are doubtful; see the notes after them.", "values": {"formation energy": 0.447}, "vCPU_hours": 0.064, "longest_run": "Our DFT code, PBE+D3 single point with band energies (7 atoms, 500 k-points, bands at 80 k-points): 6 s on 4 vCPUs (Intel Xeon)"}, {"method": "rev-vdW-DF2", "program": "VASP 6.6.1", "values": {"formation energy": 0.445}}, {"method": "revPBE+D3", "program": "our DFT code", "caution": "Some of these results are doubtful; see the notes after them.", "values": {"formation energy": 0.436}, "vCPU_hours": 0.064, "longest_run": "Our DFT code, revPBE+D3 relaxation (7 atoms, 9×9×9 k-mesh, 4 steps): 6 s on 4 vCPUs (Intel Xeon)"}, {"method": "rVV10", "program": "VASP 6.6.1", "values": {"formation energy": 0.426}}, {"method": "vdW-DF-cx", "program": "VASP 6.6.1", "values": {"formation energy": 0.458}}, {"method": "vdW-DF2", "program": "VASP 6.6.1", "values": {"formation energy": 0.374}}, {"method": "vdW-DF3-opt2", "program": "VASP 6.6.1", "values": {"formation energy": 0.446}}], "meta-GGAs": [{"method": "LAK", "program": "VASP 6.6.1", "values": {"formation energy": 0.579}}, {"method": "MS2", "program": "VASP 6.6.1", "values": {"formation energy": 0.508}}, {"method": "revTPSS", "program": "VASP 6.6.1", "notes": ["In our tests this functional took one or more elements, which it isn't run on, to energies that seem too low by over 0.1 eV per atom. A compound could do the same."], "values": {"formation energy": 0.45}}, {"method": "r²SCAN", "program": "our DFT code", "values": {"formation energy": 0.508, "cohesive energy": 5.47}, "vCPU_hours": 0.063, "longest_run": "Our DFT code, r²SCAN single point with band energies (7 atoms, 500 k-points, bands at 80 k-points): 7 s on 4 vCPUs (Intel Xeon)"}, {"method": "r²SCAN", "program": "VASP 6.6.1", "values": {"formation energy": 0.509, "cohesive energy": 5.44}}, {"method": "r²SCAN+D3", "program": "our DFT code", "caution": "Some of these results are doubtful; see the notes after them.", "values": {"formation energy": 0.505}, "vCPU_hours": 0.071, "longest_run": "Our DFT code, r²SCAN+D3 relaxation (7 atoms, 256 k-points, 6 steps): 7 s on 4 vCPUs (Intel Xeon)"}, {"method": "r²SCAN+D4", "program": "our DFT code", "values": {"formation energy": 0.502}, "vCPU_hours": 0.07, "longest_run": "Our DFT code, r²SCAN+D4 single point (7 atoms, 128 k-points, spin-polarised): 7 s on 4 vCPUs (Intel Xeon)"}, {"method": "r²SCAN+rVV10", "program": "our DFT code", "values": {"formation energy": 0.511, "cohesive energy": 5.58}, "vCPU_hours": 0.081, "longest_run": "Our DFT code, r²SCAN+rVV10 single point (7 atoms, 128 k-points, spin-polarised): 7 s on 4 vCPUs (Intel Xeon)"}, {"method": "SCAN", "program": "VASP 6.6.1", "values": {"formation energy": 0.514}}], "hybrid functionals": [{"method": "B3LYP", "program": "our DFT code", "values": {"formation energy": 0.454}, "vCPU_hours": 0.13, "longest_run": "Our DFT code, B3LYP relaxation (7 atoms, 108 k-points, 5 steps): 8 s on 16 vCPUs (AMD EPYC)"}, {"method": "HSE06", "program": "our DFT code", "values": {"formation energy": 0.503}, "vCPU_hours": 0.18, "longest_run": "Our DFT code, HSE06 relaxation (7 atoms, 108 k-points, 5 steps): 12 s on 16 vCPUs (Intel Xeon)"}, {"method": "HSE06+D3", "program": "our DFT code", "caution": "Some of these results are doubtful; see the notes after them.", "values": {"formation energy": 0.492}, "vCPU_hours": 0.15, "longest_run": "Our DFT code, r²SCAN+rVV10 single point (7 atoms, 128 k-points, spin-polarised): 7 s on 4 vCPUs (Intel Xeon)"}, {"method": "HSEsol", "program": "our DFT code", "values": {"formation energy": 0.514}, "vCPU_hours": 0.18, "longest_run": "Our DFT code, HSEsol relaxation (7 atoms, 108 k-points, 5 steps): 14 s on 16 vCPUs (AMD EPYC)"}, {"method": "PBE0", "program": "our DFT code", "values": {"formation energy": 0.509}, "vCPU_hours": 0.23, "longest_run": "Our DFT code, PBE0 relaxation (7 atoms, 108 k-points, 5 steps): 29 s on 16 vCPUs (Intel Xeon)"}, {"method": "r²SCAN0", "program": "our DFT code", "values": {"formation energy": 0.533}, "vCPU_hours": 0.23, "longest_run": "Our DFT code, r²SCAN0 relaxation (7 atoms, 108 k-points, 6 steps): 30 s on 16 vCPUs (Intel Xeon)"}, {"method": "r²SCANh", "program": "our DFT code", "values": {"formation energy": 0.519}, "vCPU_hours": 0.14, "longest_run": "Our DFT code, r²SCANh relaxation (7 atoms, 108 k-points, 5 steps): 10 s on 16 vCPUs (Intel Xeon)"}]}, "without_a_value": [{"methods": ["OFR2 in VASP"], "why": "Our set-up doesn't run it."}], "notes_on_the_results": {"notes": ["This cubic structure comes from an early report, and calculations find it mechanically unstable. Real SiB₆ is a far larger, disordered orthorhombic crystal."], "notes_on_several_methods": [{"methods": ["PBE+D3", "revPBE+D3", "r²SCAN+D3", "HSE06+D3"], "note": "D3's coefficients change steeply with this crystal's size, which may have given it a false cell, energy, modulus or magnetic order."}]}}